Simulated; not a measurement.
{"formula": "SrCa2Zn6", "space_group": "P6/mmm", "property": "electric field gradients and quadrupole couplings", "method": {"name": "r²SCAN", "program": "dft", "known_error": "In our tests on 74 crystals, 83 quadrupole couplings of various elements lay typically 10% from the measured ones, and within 25% four times in five, though small ones can be far off."}, "notes": ["The gradients are for atoms at rest. Vzz is the tensor's principal value of largest size. A coupling is the size of eQVzz/h, for the isotope's tabulated quadrupole moment Q (Stone, IAEA, INDC(NDS)-0833, 2021)."], "caution": "Some of these results are doubtful; see the notes after them.", "structure": {"cell": {"a": 7.735, "c": 3.934}, "sites": [["Sr", "1a", 0, 0, 0], ["Ca", "2c", "1/3", "2/3", 0], ["Zn", "6k", 0.3373, 0, 0.5]], "relaxed_in": "r²SCAN", "starting_structure": "a calculated one from the Alexandria database"}, "values": {"sites": {"Sr": {"Vzz_1e21_V_per_m2": -3.07, "asymmetry": 0.0, "isotope": "87Sr", "quadrupole_coupling_size_MHz": 22.6, "highest_NQR_line_MHz": 3.77}, "Ca": {"Vzz_1e21_V_per_m2": -0.79, "asymmetry": 0.0, "isotope": "43Ca", "quadrupole_coupling_size_MHz": 0.775, "highest_NQR_line_MHz": 0.166}, "Zn": {"Vzz_1e21_V_per_m2": 7.35, "asymmetry": 0.05, "Vzz_axis": "along c", "isotope": "67Zn", "quadrupole_coupling_size_MHz": 21.7, "highest_NQR_line_MHz": 6.5}}}, "ground_state": {"method": "r²SCAN", "program": "dft", "energy_above_hull_meV_per_atom": 29, "magnetic_order": "none"}, "notes_on_the_results": {"notes": ["At Sr and Ca, a coarser mesh of k-points may change the gradient by up to a quarter, or by 0.04 × 10²¹ V/m² where it is small."]}, "run_times": {"this_property": ["r²SCAN single point with electric field gradients (9 atoms, 2,541 k-points): 15 s on 16 vCPUs (AMD EPYC).", "r²SCAN single point with electric field gradients (9 atoms, 1,296 k-points): 25 s on 4 vCPUs (AMD EPYC).", "Together these used 5.7 vCPU-minutes."]}}